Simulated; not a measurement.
{"formula": "V12Al3Sb", "space_group": "Pmmm", "property": "relaxed structure and formation energy", "method": {"name": "r²SCAN", "program": "dft", "known_error": "On magnetic metals in our tests, it missed measured formation enthalpies by 0.08 eV per atom and volumes by 2% on average. Its competing phases and elements may have used any of our builds. Put on one zero, their energies agreed within 0.13 meV per atom in nine of ten, but about one magnetic run in fifty ended in another state."}, "notes": ["A learned potential took the relaxation's first steps, and DFT finished it. No distortion of lower symmetry was looked for, except any that an order of spins or orbitals brings, so the crystal may be unstable against one.", "The values with spin–orbit coupling rest on a further run, with no atom moved and the spins started along c. All the others leave it out.", "The hull is built from a list of measured and predicted phases of these elements, in the same method. Most of those were relaxed by a learned potential and then loosely by DFT, which in a few left the potential's cell as it was.", "In our tests the cohesive energies of 22 transition metals missed by 0.4 eV per atom on average, and a compound carries its elements' errors in proportion.", "The states at the Fermi level are averaged over about 0.1 eV.", "A label such as V1 counts that element's sites, in the structure's order.", "The formation energy is relative to bcc V, fcc Al and rhombohedral Sb.", "Our list of phases has no other structure of this formula, so none was compared.", "r²SCAN can give a metal moments that are too large, or that the real one lacks, and can choose the wrong order."], "caution": "Some of these results are doubtful; see the notes after them.", "structure": {"cell": {"a": 4.859, "b": 4.823, "c": 9.643}, "sites": [["V", "2i", 0.253, 0, 0], ["V", "2j", 0.2353, 0, 0.5], ["V", "2r", 0, 0.5, 0.1201], ["V", "2r", 0, 0.5, 0.3689], ["V", "4v", 0.5, 0.2441, 0.2438], ["Al", "1f", 0.5, 0.5, 0], ["Al", "2q", 0, 0, 0.2493], ["Sb", "1h", 0.5, 0.5, 0.5]], "relaxed_in": "r²SCAN", "before_relaxation": {"source": "a calculated one from the Alexandria database", "space_group": "Pmmm", "cell": {"a": 4.874, "b": 4.878, "c": 9.57}, "sites": [["V", "2i", 0.2648, 0, 0], ["V", "2j", 0.2376, 0, 0.5], ["V", "2r", 0, 0.5, 0.1204], ["V", "2r", 0, 0.5, 0.3657], ["V", "4v", 0.5, 0.2374, 0.2418], ["Al", "1f", 0.5, 0.5, 0], ["Al", "2q", 0, 0, 0.2493], ["Sb", "1h", 0.5, 0.5, 0.5]]}}, "values": {"formation_energy_eV_per_atom": -0.194, "energy_above_hull_meV_per_atom": 84, "cohesive_energy_eV_per_atom": 4.53, "band_gap_eV": 0.0, "states_at_fermi_level_per_eV_per_atom": 1.22, "unenhanced_sommerfeld_coefficient_mJ_per_K2_per_mol_of_atoms": 2.87, "density_g_per_cm3": 5.98, "volume_Å3_per_atom": 14.12, "magnetic_order": "ferrimagnetic", "kind_of_order_is_decided_in_this_method": false, "net_moment_μB_per_formula_unit": 0.47, "formation_energy_with_spin_orbit_eV_per_atom": -0.193, "band_gap_with_spin_orbit_eV": 0.0, "states_at_fermi_level_with_spin_orbit_per_eV_per_atom": 1.22, "dimensions_of_bonding": 3, "is_polar": false, "nearest_neighbours_Å": {"V–V": 2.29, "V–Al": 2.65, "V–Sb": 2.73}, "neighbours": {"V1 and V3": "10 V (2 at 2.32 to 2.46 and 8 at 2.89 to 2.97 Å) and 4 Al at 2.69 to 2.71 Å", "V2": "10 V (1 at 2.29, 1 at 2.57 and 8 at 2.95 to 3.02 Å), 2 Al at 2.67 Å and 2 Sb at 2.73 Å", "V4": "10 V (2 at 2.40 to 2.53 and 8 at 2.95 to 2.98 Å), 2 Al at 2.67 Å and 2 Sb at 2.74 Å", "V5": "10 V (2 at 2.36 to 2.47 and 8 at 2.89 to 3.02 Å), 3 Al (1 at 2.65 and 2 at 2.70 Å) and 1 Sb at 2.76 Å", "Al1 and Al2": "12 V at 2.65 to 2.71 Å [icosahedron]", "Sb": "12 V (4 at 2.73, 4 at 2.74 and 4 at 2.76 Å) [icosahedron]"}, "lowest_mixture_of_other_formulas": [{"formula": "V3Al", "space_group": "Fm-3m", "share_of_atoms": 0.75, "formation_energy_eV_per_atom": -0.278, "structure_is_from": "our own calculations"}, {"formula": "V3Sb", "space_group": "Pm-3n", "share_of_atoms": 0.25, "formation_energy_eV_per_atom": -0.278, "structure_is_from": "the Materials Project"}], "energy_above_that_mixture_meV_per_atom": 84}, "notes_on_the_results": {"notes": ["The relaxed crystal is itself among the listed phases, one from Alexandria.", "The magnetic order is undecided, since the lowest states are too close to rank with confidence.", "In its magnetic order, a distortion strains the crystal by up to 0.9% and shifts atoms by up to 0.06 Å, which is averaged out in the structure that is given."]}, "run_times": {"relaxation_and_ground_state": ["The learned potential PET-OMat, first guess at the structure, which DFT may not use (16 atoms): 9 s on 4 vCPUs (AMD EPYC).", "r²SCAN single point, 3 runs (16 atoms): from 15 s (144 k-points, light settings) to 63 s (48 k-points, spin-polarised) on 4 vCPUs (AMD EPYC), summing to 1.8 min.", "r²SCAN single point, 28 runs (16 atoms): from 9 s to 2.0 min (both of those: 144 k-points, spin-polarised, light settings) on 16 vCPUs (AMD EPYC), summing to 12 min.", "r²SCAN relaxation, 6 runs (16 atoms, 180 k-points): from 18 s (7 steps) to 4.9 min (spin-polarised, 18 steps) on 16 vCPUs (AMD EPYC), summing to 9.6 min.", "r²SCAN single point, 5 runs (spin-polarised, light settings): from 86 s (32 atoms, 72 k-points) to 1.9 min (16 atoms, 144 k-points) on 16 vCPUs (AMD EPYC), summing to 8.3 min.", "r²SCAN single point with band energies (16 atoms, 384 k-points, bands at 289 k-points, spin-polarised): 1.8 min on 16 vCPUs (AMD EPYC).", "r²SCAN single point with density of states (16 atoms, 90 k-points, 720-point k-mesh for the density of states, spin-polarised): 72 s on 16 vCPUs (AMD EPYC).", "r²SCAN+SOC single point with density of states (16 atoms, 90 k-points, 720-point k-mesh for the density of states): 3.4 min on 16 vCPUs (AMD EPYC).", "Together these used 9.7 vCPU-hours."]}}